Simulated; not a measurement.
{"formula": "Ti4RhIr", "space_group": "P4/mmm", "property": "electric field gradients and quadrupole couplings", "method": {"name": "r²SCAN", "program": "dft", "known_error": "These runs use's own PAW data, which differ from the ground state's."}, "notes": ["The gradients are for atoms at rest. Vzz is the tensor's principal value of largest size. A coupling is the size of eQVzz/h, for the isotope's tabulated quadrupole moment Q (Stone, IAEA, INDC(NDS)-0833, 2021). A site's number counts its element's sites in the structure's order.", "Spin–orbit coupling is left out, which can move the gradients at and beside Ir. In our tests it moved some heavy elements' by next to nothing, and Bi's in Bi₂Se₃ by over half."], "caution": "Some of these results are doubtful; see the notes after them.", "structure": {"cell": {"a": 3.054, "c": 9.792}, "sites": [["Ti", "2g", 0, 0, 0.3378], ["Ti", "2h", 0.5, 0.5, 0.1615], ["Rh", "1a", 0, 0, 0], ["Ir", "1d", 0.5, 0.5, 0.5]], "relaxed_in": "r²SCAN", "starting_structure": "a calculated one from the Open Quantum Materials Database"}, "values": {"sites": {"Ti1": {"Vzz_1e21_V_per_m2": 1.55, "asymmetry": 0.0, "isotope": "49Ti", "quadrupole_coupling_size_MHz": 9.25, "highest_NQR_line_MHz": 1.98}, "Ti2": {"Vzz_1e21_V_per_m2": 1.31, "asymmetry": 0.0, "isotope": "49Ti", "quadrupole_coupling_size_MHz": 7.82, "highest_NQR_line_MHz": 1.68}, "Rh": {"Vzz_1e21_V_per_m2": -1.17, "asymmetry": 0.0}, "Ir": {"Vzz_1e21_V_per_m2": -10.8, "asymmetry": 0.0, "Vzz_axis": "along c", "isotope": "191Ir", "quadrupole_coupling_size_MHz": 212, "highest_NQR_line_MHz": 106}}}, "ground_state": {"method": "r²SCAN", "program": "dft", "energy_above_hull_meV_per_atom": 0, "magnetic_order": "none"}, "notes_on_the_results": {"notes": ["By Löwdin's projections in the DFT code, Ir's d orbitals hold 8.00 electrons, and dxy + dx²−y² − (dxz + dyz)/2 − dz² is +0.05, with z along the axis of Vzz. These counts move charge from anions to cations, so they compare only between sites with like neighbours, and to about 0.03 electron. A positive imbalance makes Vzz more positive, but uneven p orbitals, which aren't counted, often outweigh it.", "The gradient at Ir is less sure than the known error says.", "At Ti1, Ti2 and Rh, a coarser mesh of k-points may change the gradient by up to a quarter, or by 0.04 × 10²¹ V/m² where it is small."]}, "run_times": {"this_property": ["r²SCAN single point with electric field gradients (6 atoms, 4,332 k-points): 63 s on 4 vCPUs (Intel Xeon).", "r²SCAN single point with electric field gradients on a coarser k-mesh as a check (6 atoms, 2,048 k-points): 32 s on 4 vCPUs (Intel Xeon).", "r²SCAN single point (6 atoms, 972 k-points): 14 s on 4 vCPUs (AMD EPYC).", "Together these used 7.3 vCPU-minutes."]}}